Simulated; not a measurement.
{"formula": "Ta2MnRu", "space_group": "P4/mmm", "property": "Bader charges", "method": {"name": "r²SCAN, with Bader's analysis of the density", "program": "our DFT code", "known_error": "In our tests on over 100 crystals, our DFT code's and VASP's mean charges of an element differed by 0.01 e in the median, and by about 0.3 e at most, in perchlorates, where our DFT code's match a calculation with all the electrons."}, "notes": ["A Bader charge is not an oxidation state: in a salt it's usually smaller, and in an alloy it also counts how the atoms share the space.", "Our own script averages the atoms' charges, and gives any maximum of the density on a bond between two like atoms of a non-metal or metalloid to those atoms.", "Electrons between the atoms, as in an electride, count as an atom's unless the density has a maximum there.", "The values leave out spin–orbit coupling."], "values": {"mean_charges_e": {"Ta": 0.98, "Mn": -0.52, "Ru": -1.45}, "mean_basin_volumes_Å3": {"Ta": 14.0, "Mn": 13.6, "Ru": 18.2}}, "structure": {"cell": {"a": 4.38, "c": 3.118}, "sites": [["Ta", "2e", 0, 0.5, 0.5], ["Mn", "1a", 0, 0, 0], ["Ru", "1c", 0.5, 0.5, 0]], "relaxed_in": "r²SCAN", "starting_structure": "a calculated one from the Alexandria database"}, "ground_state": {"method": "r²SCAN", "program": "our DFT code", "energy_above_hull_meV_per_atom": 59, "magnetic_order": "none"}, "run_times": {"this_property": ["Our DFT code, r²SCAN single point with Bader charges (4 atoms, 3,388 k-points): 40 s on 4 vCPUs (Intel Xeon)."]}}